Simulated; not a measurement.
{"formula": "MgAl2Te3Se", "space_group": "P1", "property": "band gap", "method": {"name": "HSE06, without phonons or spin–orbit coupling, but for the values that name the coupling", "program": "dft", "known_error": "In our tests on 150 semiconductors to which it gave 1 to 4 eV, HSE06 missed the measured gap by 0.3 eV on average, and was up to about 1 eV too narrow in ionic ones."}, "notes": ["HSE06's band edges were sought on its k-mesh, at points where the ground state's bands lie at or near their edges, and where its own levels pointed to a narrower gap. So a place that symmetry doesn't fix is usually taken from those bands, and is only rough.", "The change that spin–orbit coupling makes to the gap is from HSE06 made self-consistent with it.", "In our tests on 16 gaps under 4 eV, HSE06 with the coupling was 0.2 eV narrower than measured on average, and it can be 1 eV narrower in an ionic crystal.", "Coordinates of k are in the reciprocal axes of the conventional cell."], "structure": {"cell": {"a": 6.065, "b": 6.126, "c": 7.12, "alpha": 115.15, "beta": 113.92, "gamma": 90.99}, "sites": [["Mg", "1a", 0, 0, 0], ["Al", "1a", 0.5259, 0.5261, 0.0039], ["Al", "1a", 0.7603, 0.286, 0.5198], ["Te", "1a", 0.1463, 0.1438, 0.7357], ["Te", "1a", 0.4037, 0.8854, 0.2825], ["Te", "1a", 0.9043, 0.4293, 0.2813], ["Se", "1a", 0.6249, 0.6222, 0.7473]], "relaxed_in": "r²SCAN+rVV10", "starting_structure": "a calculated one from the Open Quantum Materials Database"}, "values": {"band_gap_eV": 2.94, "gap_type": "indirect", "valence_top_at": "near k = (0.28, −0.05, 0.16)", "conduction_bottom_at": "Γ", "least_direct_gap_eV": 2.97, "least_direct_gap_at": "Γ", "band_gap_with_spin_orbit_eV": 2.72, "gap_type_with_spin_orbit": "direct, or nearly so", "least_direct_gap_with_spin_orbit_eV": 2.72}, "ground_state": {"method": "r²SCAN+rVV10", "program": "dft", "energy_above_hull_meV_per_atom": 10, "band_gap_eV": 2.56, "band_gap_with_spin_orbit_eV": 2.37, "magnetic_order": "none"}, "run_times": {"this_property": ["HSE06 single point with band energies, 2 runs (7 atoms): 16 s (3×3×3 k-mesh, bands at 2 k-points) and 29 s (48 k-points, bands at 8 k-points) on 16 vCPUs (AMD EPYC).", "HSE06+SOC single point with band energies (7 atoms, 3×3×3 k-mesh, bands at 2 k-points): 1.9 min on 16 vCPUs (AMD EPYC).", "Together these used 43 vCPU-minutes."]}}